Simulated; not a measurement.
{"formula": "Rb4UPu3S8", "space_group": "R-3m", "property": "magnetic ground state among collinear orders", "method": {"name": "r²SCAN+rVV10", "program": "dft", "known_error": "On compounds of Ce, Yb and the actinides in our tests, it told rightly whether a magnet has a net moment or is an antiferromagnet in 29 of 41, and gave moments to 30 of 43 that have no magnetic order."}, "notes": ["The moments are spins alone, and a site's is that within a sphere whose radius is about 0.4 of its atom's shortest bond.", "A label such as S1 counts that element's sites, in the structure's order.", "A partly filled 5f shell has several states in r²SCAN, and a calculation can end in one that is up to 0.1 eV per atom above the lowest, with another gap and another ranking of the magnetic orders.", "The moments on uranium and plutonium are the spins alone, without the orbital moment, which opposes the spin and is usually as large or larger. The real moments on uranium and plutonium, and their order, may be quite different, or they may vanish. With five 5f electrons plutonium's real moment is about 1 μB at most, and with six it is zero, so a larger spin here doesn't mean a larger real moment.", "r²SCAN puts the filled 5f levels of uranium and plutonium too high and the empty ones too low, so the real gap may be much wider than r²SCAN's."], "caution": "Some of these results are doubtful; see the notes after them.", "structure": {"cell": {"a": 8.322, "c": 22.738}, "sites": [["Rb", "3a", 0, 0, 0], ["Rb", "9e", 0.5, 0, 0], ["U", "3b", 0, 0, 0.5], ["Pu", "9d", 0.5, 0, 0.5], ["S", "6c", 0, 0, 0.2318], ["S", "18h", 0.1654, 0.8346, 0.5653]], "relaxed_in": "r²SCAN+rVV10", "starting_structure": "a calculated one from the Alexandria database"}, "values": {"magnetic_order": "ferromagnetic", "kind_of_order_is_decided_in_this_method": false, "net_moment_μB_per_formula_unit": 18.0, "magnetisation_T": 0.46, "site_moments_μB": {"U": 2.43, "Pu": 4.81, "S1": -0.06, "S2": -0.06}, "list_of_orders": null}, "ground_state": {"method": "r²SCAN+rVV10", "program": "dft", "energy_above_hull_meV_per_atom": null}, "notes_on_the_results": {"notes": ["The magnetic order is undecided, since the lowest states are too close to rank with confidence. One of them has opposed spins and no net moment, and the values are for another.", "This is the lowest state found from 20 collinear starts. With the full k-points, and relaxed only where that promised a gain, the best other state lies 0.2 meV per U or Pu atom higher.", "The runs that ranked the magnetic orders may have filled the f orbitals differently, so the energies of the first, rougher runs aren't listed.", "An order of the f orbitals shifts atoms by up to 0.01 Å, which is averaged out in the structure that is given.", "The f electrons can settle in several states here, and a plain start needn't reach the lowest. So after a first relaxation and search of the magnetic orders, the DFT code searched for it, on coarse settings and with no symmetry imposed. The r²SCAN+rVV10 structure and order were then found again, starting from that search's orbitals, which may have less symmetry than the structure that is given. A lower state may still exist, as in a larger cell. The starts and orders that this record tells of are the second search's. Each search of the orbitals was also tried with a negligible U, of 10⁻⁶ eV, which can change where it ends. The crystal isn't compared with competing phases, since their orbitals weren't searched in that way. The ground state wasn't run with spin–orbit coupling, since such a run can't be started from chosen orbitals here."]}}